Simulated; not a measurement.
{"property": "adsorption energy", "adsorbate": "AcOH", "adsorbate_name": "acetic acid", "adsorbate_formula": "C2H4O2", "surface": "bare monoclinic WO₃(001)", "series": ["Adsorption of the carboxylic acids, RCOOH, on bare monoclinic WO₃(001), changing the group R", "Adsorption of AcOH on bare oxides, changing the oxide"], "definition": "The energy of the slab with one adsorbate, less those of the relaxed clean slab and the free adsorbate, so that a negative one means binding. It has no zero-point, thermal or spin–orbit term.", "method": "Plane-wave PAW DFT, with a dipole correction and Gaussian smearing of 0.01 eV, extrapolated to none. r²SCAN+rVV10 relaxed the slabs at a cutoff of 570 eV with a shifted 2×2 mesh. rev-vdW-DF2, RPBE-D3, HSE06-D3 and ωB97M-V are self-consistent single points on those structures, at 510 eV (570 for ωB97M-V). D3 is the dftd3 library's, with zero damping for RPBE and Becke–Johnson damping for HSE06. The free adsorbate is in a box, at Γ. The DFT code's cutoffs are the middle of a smooth edge, and its single points have its search for lower electronic states. The slab's runs have no spin, and that with the adsorbate was tested for a magnetic state.", "slab": "The slab was cut from the bulk crystal, with 4 layers of octahedra, of which the lowest 2 are held. Half of the outer W keep their upright O. Its back is bare and relaxed. Its cell has 96 O and 32 W, and one adsorbate on one side, which is 0.92 per nm².", "search": "The learned potential PET-MAD with D3 and another learned potential proposed poses from 240 starts and 48 further moves. DFT took a few steps in 10 trials, and went on to relax 4. The search was for the whole molecule, and didn't look for its reactions, whose products may lie much lower. Starts were put in contact, so a barrier may lie between the gas and a structure here.", "known_errors": "Against 25 measured energies of small molecules on bare MgO, TiO₂ and ZnO, r²SCAN+rVV10 passed our check. It missed them by 0.12 eV on average (20% of their mean), always binding too strongly, and changes between like cases by 0.08 eV (23%). The other methods' errors in the energies were 9% in rev-vdW-DF2, 17% in RPBE-D3, 24% in HSE06-D3 and 19% in ωB97M-V. In 76 adsorptions of molecules on silicon and, less often, its oxide and nitride, mostly weak ones, the mean differences from our values corrected to CCSD(T) were 8% (0.05 eV) for r²SCAN+rVV10, 10% for rev-vdW-DF2, 12% for ωB97M-V, 15% for RPBE-D3 and 17% for HSE06-D3. In 70 random cases, two searches that were at least as thorough as this one differed by over 0.05 eV in five (by up to 1.2 eV, or about 50%), and in a sixth only one of them found a minimum with the molecule whole. So a lower structure is missed in a few per cent or more. In 25 cases, 1.3 to 2 times the area moved the energy by 0.02 eV on average (1%), and 0.19 at most. In 27 cases on nine crystalline faces, a slab half as thick again moved it by 0.01 eV on average (1%) and 0.08 at most, but on rutile TiO₂(110) the thickness moved it by up to 0.3 eV (12%).", "notes": ["The crystal's relaxed lattice is up to 2.5% from the measured one (Acta Cryst. B 25, 1420), and the slab's W planes lie 3 to 4% further apart than in that relaxed crystal."], "adsorption_energy_eV": {"r²SCAN+rVV10": -1.47, "rev-vdW-DF2": -1.25, "RPBE-D3": -0.89, "HSE06-D3": -1.24, "ωB97M-V": -1.4}, "agreement": "The 5 functionals agree on the sign. They span 0.58 eV, or 39% of r²SCAN+rVV10's value.", "log10_of_the_desorption_rate_per_s": {"about": "Only an estimate, which takes the binding energy for the barrier. Its prefactor of 1e16 per second is assumed, and could be off by two or three powers of ten. Each 0.1 eV of error in the energy is about another, and r²SCAN+rVV10 mostly binds too strongly, so the true rate is probably higher, and may lie outside the range. A reaction may come first.", "150 °C": {"r²SCAN+rVV10": -2, "range_over_the_functionals": [-2, 5]}, "300 °C": {"r²SCAN+rVV10": 3, "range_over_the_functionals": [3, 8]}}, "in_r²SCAN+rVV10": {"geometry": {"about": "A bond here is a distance within 0.4 Å of the sum of two covalent radii, or 0.3 Å with H.", "binding": "1 of its O is bonded to 1 W of the surface. It donates 1 hydrogen bond.", "bonds_to_the_surface": {"adsorbate O (which had bonds to 1 C) to surface W (which had bonds to 5 O)": {"ang": [2.2], "bond_index_ICOBI": [0.29]}}, "hydrogen_bonds_ang": [{"adsorbate O–H···O": 1.73}], "height_of_its_lowest_O_over_the_outermost_O_ang": -0.19, "its_most_changed_bonds_free_and_adsorbed_ang": {"C–O": [[1.356, 1.306], [1.203, 1.236]], "O–H": [[0.968, 0.993]], "C–C": [[1.496, 1.481]]}, "largest_move_in_the_slab_but_for_H_ang": {"O": 0.21}, "shortest_distance_to_its_periodic_images_ang": 6.96}, "parts_of_the_energy_eV": {"straining_the_slab": 0.3, "straining_the_adsorbate": 0.13, "joining_the_two_in_those_shapes": -1.9}, "rVV10's_term_within_the_whole_eV": -0.32, "bader_charges_e": {"net_on_the_adsorbate's_atoms": 0.08, "at_its_closest_bonds_before_and_after": {"adsorbate O (which had bonds to 1 C)": [-1.23, -1.28], "surface W (which had bonds to 5 O)": [3.13, 3.19]}}, "dipole_of_the_free_adsorbate_debye": 1.77, "shift_of_the_vacuum_level_on_adsorption_eV": -0.74, "structure": {"about": "In Å, from the slab's nearest atom, with z along the outward normal.", "cell_ang": [[10.416, 0.0, 0.0], [-0.042, 10.416, 0.0], [0.0, 0.0, 37.0]], "adsorbate": ["C -3.73 -2.36 1.52", "C -2.45 -1.84 0.97", "O -2.04 -2.10 -0.16", "O -1.75 -1.06 1.76", "H -4.53 -1.78 1.06", "H -3.77 -2.22 2.60", "H -3.86 -3.40 1.24", "H -0.99 -0.70 1.24"], "nearest_atoms_of_the_slab": ["O 0.00 0.00 0.00", "W -2.54 -2.15 -2.30", "O -5.10 -5.13 0.04", "O -5.42 0.34 0.06", "O -1.10 -0.98 -2.36", "O -1.39 -3.65 -2.23", "O -3.71 -0.74 -1.79", "O -3.95 -3.35 -1.69", "O -0.29 -4.78 0.03", "W 0.11 0.38 -1.66", "W -5.07 -4.82 -1.63", "W -5.17 0.46 -1.61", "W 0.05 -4.74 -1.63", "O -6.32 -1.06 -2.14", "O -1.43 1.56 -1.73", "O 1.24 -3.29 -1.68"]}}, "orbital_levels_from_the_vacuum_eV": {"about": "A thin slab's edges differ from a thick crystal's, and may be those of either face. An empty level within 1.2 eV of the vacuum is left out.", "r²SCAN+rVV10": {"clean_slab_over_the_whole_zone": {"highest_filled": -8.24, "lowest_empty": -6.9}, "free_adsorbate": {"highest_filled": -6.82}, "clean_slab_on_the_mesh": {"highest_filled": -8.37, "lowest_empty": -6.31}, "with_the_adsorbate_on_the_mesh": {"highest_filled": -7.63, "lowest_empty": -5.57, "shares_of_those_on_the_adsorbate": [0.0, 0.0]}}, "HSE06": {"clean_slab_over_the_whole_zone": {"highest_filled": -8.99, "lowest_empty": -6.78}, "free_adsorbate": {"highest_filled": -7.8}, "clean_slab_on_the_mesh": {"highest_filled": -9.12, "lowest_empty": -6.17}, "with_the_adsorbate_on_the_mesh": {"highest_filled": -8.38, "lowest_empty": -5.42, "shares_of_those_on_the_adsorbate": [0.0, 0.0]}}}, "runs_below": "They are those on the slab with its adsorbate, and any that ran out of memory. The references' had like inputs, and are left out with their warnings. The first steps were stopped after six on purpose, which the DFT code can call a failure.", "run_times": ["relaxations with a learned potential, and not DFT (136 atoms): 49 s on one shared H100.", "search for poses with the learned potential PET-MAD-S 1.6.0 and D3 (136 atoms): 1,884 s on 16 vCPUs (AMD EPYC).", "r²SCAN+rVV10 first steps from several poses in the DFT code, 3 runs (136 atoms): 868 to 1,782 s each on 8 vCPUs (AMD EPYC, Intel Xeon).", "r²SCAN+rVV10 relaxation, 4 runs (136 atoms): 403 to 949 s each on 8 vCPUs (AMD EPYC, Intel Xeon).", "r²SCAN+rVV10 single point, 2 runs (136 atoms): 454 to 989 s each on 16 vCPUs (AMD EPYC, Intel Xeon).", "rev-vdW-DF2 and RPBE single points (136 atoms): 109 s on 8 vCPUs (AMD EPYC).", "HSE06 single point (136 atoms): 1,179 s on 16 vCPUs (AMD EPYC).", "run in the DFT code that needed more memory: 3,802 s on 16 vCPUs (Intel Xeon).", "ωB97M-V single point (136 atoms): 2,334 s on 32 vCPUs (Intel Xeon)."]}